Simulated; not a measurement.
{"formula": "SrCu2Se2", "space_group": "P-3m1", "property": "Bader charges", "method": {"name": "r²SCAN, with Bader's analysis of the density", "program": "our DFT code", "known_error": "In our tests on over 100 crystals, our DFT code's and VASP's mean charges of an element differed by 0.01 e in the median, and by about 0.3 e at most, in perchlorates, where our DFT code's match a calculation with all the electrons."}, "notes": ["A Bader charge is not an oxidation state: in a salt it's usually smaller, and in an alloy it also counts how the atoms share the space.", "Our own script averages the atoms' charges, and gives any maximum of the density on a bond between two like atoms of a non-metal or metalloid to those atoms.", "The remaining notes are on the crystal's structure and ground state.", "r²SCAN puts Cu's and Ag's filled d levels too high, so such a compound's gap is typically 0.6 to 1.1 eV too narrow, and can close."], "caution": "The crystal's structure or ground state is in some doubt; see the notes after the results.", "values": {"mean_charges_e": {"Sr": 1.45, "Cu": 0.37, "Se": -1.1}, "mean_basin_volumes_Å3": {"Sr": 18.3, "Cu": 15.1, "Se": 28.3}}, "structure": {"cell": {"a": 4.16, "c": 7.018}, "sites": [["Sr", "1a", 0, 0, 0], ["Cu", "2d", "1/3", "2/3", 0.3707], ["Se", "2d", "1/3", "2/3", 0.7281]], "relaxed_in": "r²SCAN", "starting_structure": "a calculated one from the Alexandria database"}, "ground_state": {"method": "r²SCAN", "program": "our DFT code", "energy_above_hull_meV_per_atom": 68, "magnetic_order": "none"}, "notes_on_the_results": {"notes": ["The remaining notes are on the crystal's structure and ground state.", "Another structure of this formula, one built by analogy in space group Pnma, lies 32 meV per atom below the crystal."]}, "run_times": {"this_property": ["Our DFT code, r²SCAN single point with Bader charges (5 atoms, 450 k-points): 11 s on 4 vCPUs (AMD EPYC)."]}}